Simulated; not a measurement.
{"reaction": "W(OtBu)5 → W(OtBu)4 + OtBu", "what": "Loss of OtBu from pentakis(tert-butoxo)tungsten as a radical, in the gas", "ligands": {"OtBu": "tert-butoxo"}, "about": "Each species is calculated as one uncharged molecule in vacuum, in its lowest form found, whatever its form in a real solid, liquid or vapour. Molecules are chosen to fill series, and some have never been made.", "series": ["Loss of OtBu from M(OtBu)5 as a radical, in the gas", "Loss of X from WX5 as a radical, in the gas"], "method": {"program": "The DFT code, in Gaussian basis sets, with all electrons and scalar relativity (X2C).", "structures": "Shapes, conformers and spins were searched with the learned potential OrbMol-v2. The lowest few of each spin were then relaxed in PBE0-D3(BJ), which also gave the harmonic vibrations. That used x2c-TZVPPall on C and H, and the energies' basis on other atoms.", "energies": "Single points on those structures, each with a search for lower electronic states, in x2c-TZVPPall (quadruple zeta from K on) with added diffuse functions, and with no counterpoise correction. Open shells are unrestricted, and so is a singlet where that lowers it. Each species has the spin that is lowest in ωB97M-V, which is the main method. ωB97M(2) is a double hybrid. Its second-order term can fail badly for a partly filled d shell, above all in the first row.", "thermal_terms": "An ideal gas at 1 bar, of rigid rotors with PBE0-D3(BJ)'s unscaled harmonic vibrations. The entropy of modes under about 100 cm⁻¹ is damped by Grimme's formula. Only one conformer counts, so entropies and free energies of floppy molecules are rough. All the methods share these terms, and the spin–orbit shift.", "charges_and_bond_orders": "Intrinsic charges and spin populations come from the DFT code's own form of intrinsic atomic orbitals, and bond orders are Wiberg–Mayer indices in similar orbitals.", "spin_orbit_coupling": "Its shift is that of self-consistent two-component PBE0, in a triple-zeta basis with spin–orbit core potentials on heavy atoms. A light degenerate radical has its first-order lowering instead, and a free F, Cl or Br atom has its hydride's shift plus that lowering (an atom's from the DFT code's built-in PBE atom)."}, "check_against_measurements": "This reaction counts as unchecked, as the check had too few cases like it. On 30 measured transition metals' bond enthalpies (nearly all to F, Cl or methyl, and none of them to Zr or Hf), ωB97M-V is off by a mean of 18 kJ/mol (4.8%), and passes the marks that were set beforehand.", "check_of_the_search": "Of 139 random reactions that were searched again, with 2.5 times the effort and other random starts, 0 of 263 species and 2 of 32 saddles came out over 4 kJ/mol lower. The largest fall in a barrier was 41 kJ/mol (13%). The reaction enthalpies moved by a mean of 0.1 kJ/mol (0.04%). That leaves out 1 whose repeat hadn't ended.", "products_less_reactants": {"enthalpy_at_298_K_kJ_per_mol": {"ωB97M-V": 288.9, "PBE0-D3(BJ)": 280.2, "r²SCAN-D4": 278.8, "ωB97M(2)": 289.8}, "agreement": "The 4 values agree on its sign. They span 11 kJ/mol, or 4% of ωB97M-V's.", "its_parts_kJ_per_mol": {"ωB97M-V electronic energy": 299.0, "spin–orbit shift": -1.6, "PBE0-D3(BJ) zero-point energy": -11.2, "heating to 298 K": 2.6}, "PBE0-D3(BJ)_entropy_at_298_K_J_per_mol_K": 228, "ωB97M-V_Gibbs_energy_at_1_bar_kJ_per_mol": {"298 K": 221, "500 K": 174, "700 K": 129}, "D3(BJ)_dispersion's_part_of_PBE0's_value_kJ_per_mol": 46.8}, "the_broken_bond_in_PBE0-D3(BJ)": {"ligand": "OtBu", "distances_Å": {"W–O": 1.944}, "bond_order": 0.79, "relaxed_force_constant_N_per_m": 302, "ligand's_intrinsic_charge_e": -0.43, "ligand's_Bader_charge_e": -0.61, "electronic_energy_to_part_the_unrelaxed_fragments_kJ_per_mol": 470, "their_relaxation_afterwards_kJ_per_mol": {"the rest": -175, "the ligand": -6}}, "ceilings_on_the_rate": {"method": "A rough ceiling, as no path was searched: the equilibrium constant, times the rate at which the two products would rejoin if every collision of hard spheres 5 Å across did so, and at most kT/h. A barrier to rejoining, a change of spin or the need to line up makes the real rate lower, perhaps by powers of ten. It's the forward rate alone, in the high-pressure limit, so a small molecule at a reactor's pressure can be far slower, and a surface far faster. The rates aren't checked against measurements, and an error of 10 kJ/mol changes one 8-fold at 300 °C. The methods share their entropies, whose error can be tenfold too, and isn't in the spread.", "200 °C": {"log10_of_the_rate_per_s": {"ωB97M-V": -10.2, "PBE0-D3(BJ)": -9.3, "r²SCAN-D4": -9.1, "ωB97M(2)": -10.3}, "spread_across_methods_in_powers_of_ten": 1.2, "in_ωB97M-V": {"set_by": "the products' parting", "ΔH_kJ_per_mol": 287, "log10_of_the_prefactor_of_exp(−ΔH/RT)_per_s": 21.4}}, "300 °C": {"log10_of_the_rate_per_s": {"ωB97M-V": -4.7, "PBE0-D3(BJ)": -3.9, "r²SCAN-D4": -3.8, "ωB97M(2)": -4.8}, "spread_across_methods_in_powers_of_ten": 1.0, "in_ωB97M-V": {"set_by": "the products' parting", "ΔH_kJ_per_mol": 285, "log10_of_the_prefactor_of_exp(−ΔH/RT)_per_s": 21.3}}, "400 °C": {"log10_of_the_rate_per_s": {"ωB97M-V": -0.9, "PBE0-D3(BJ)": -0.2, "r²SCAN-D4": -0.1, "ωB97M(2)": -1.0}, "spread_across_methods_in_powers_of_ten": 0.9, "in_ωB97M-V": {"set_by": "the products' parting", "ΔH_kJ_per_mol": 284, "log10_of_the_prefactor_of_exp(−ΔH/RT)_per_s": 21.2}}}, "species": [{"species": "W(OtBu)5", "name": "pentakis(tert-butoxo)tungsten", "formula": "C20H45O5W", "spin": "doublet", "⟨S²⟩_in_ωB97M-V": 0.753, "starts_relaxed": {"by the learned potential": 56, "by DFT, until clearly higher": 1}, "in_PBE0-D3(BJ)": {"bonds_to_the_centre": [{"ligand": "OtBu", "count": 1, "distances_Å": {"W–O": 1.933}, "bond_order": 0.8, "relaxed_force_constant_N_per_m": 320, "ligand's_intrinsic_charge_e": -0.41}, {"ligand": "OtBu", "count": 2, "distances_Å": {"W–O": 1.894}, "bond_order": 0.91, "relaxed_force_constant_N_per_m": 377, "ligand's_intrinsic_charge_e": -0.36}, {"ligand": "OtBu", "count": 1, "distances_Å": {"W–O": 1.827}, "bond_order": 1.02, "relaxed_force_constant_N_per_m": 417, "ligand's_intrinsic_charge_e": -0.26}, {"ligand": "OtBu", "count": 1, "distances_Å": {"W–O": 1.944}, "bond_order": 0.79, "relaxed_force_constant_N_per_m": 302, "ligand's_intrinsic_charge_e": -0.43}], "angles_degrees": {"O–W–O": [86, 87, 89, 90, 93, 95, 117, 121, 122, 171]}, "centre's_charge_e": {"intrinsic": 1.81, "Bader": 2.83}, "centre's_intrinsic_spin_population": 0.86, "dipole_moment_D": 1.95, "highest_filled_level_eV": -4.34, "orbital_gap_eV": 3.29, "zero_point_energy_kJ_per_mol": 1652.9, "entropy_at_298_K_J_per_mol_K": 887, "strongest_harmonic_infrared_bands_[cm⁻¹,km/mol]": [[973, 857], [1076, 253], [1202, 424], [1213, 280], [3132, 371]], "atoms_Å": "W 0.000 0.000 0.000; C -0.106 -4.199 -0.480; C 0.239 -3.082 0.496; C 1.753 -2.945 0.604; C -0.371 -3.374 1.861; O -0.345 -1.902 -0.026; H 0.295 -5.156 -0.139; H -1.189 -4.292 -0.578; H 0.309 -3.981 -1.466; H 2.195 -3.871 0.974; H 2.181 -2.728 -0.376; H 2.018 -2.139 1.288; H -1.451 -3.504 1.773; H 0.050 -4.289 2.283; H -0.176 -2.548 2.543; C -3.954 0.540 -1.423; C -2.891 -0.470 -1.011; C -3.420 -1.350 0.109; C -2.463 -1.291 -2.218; O -1.788 0.315 -0.540; H -4.832 0.027 -1.818; H -4.263 1.142 -0.567; H -3.568 1.209 -2.194; H -2.668 -2.076 0.408; H -3.681 -0.736 0.974; H -4.317 -1.880 -0.218; H -1.694 -2.008 -1.938; H -2.070 -0.633 -2.996; H -3.318 -1.831 -2.630; C 3.317 -0.773 -2.272; C 2.310 0.359 -2.168; C 1.687 0.653 -3.522; C 2.946 1.595 -1.561; O 1.263 -0.101 -1.316; H 3.735 -1.003 -1.290; H 4.134 -0.490 -2.937; H 2.842 -1.672 -2.667; H 0.934 1.435 -3.436; H 1.210 -0.245 -3.919; H 2.452 0.981 -4.227; H 2.208 2.382 -1.424; H 3.740 1.963 -2.212; H 3.377 1.361 -0.586; C 2.289 1.218 2.415; C 1.022 0.526 2.894; C 0.014 1.528 3.426; C 1.358 -0.498 3.968; O 0.443 -0.220 1.821; H 2.772 1.741 3.243; H 2.053 1.938 1.632; H 2.993 0.480 2.023; H -0.206 2.277 2.670; H -0.912 1.019 3.700; H 0.409 2.028 4.313; H 2.050 -1.248 3.582; H 1.821 -0.010 4.828; H 0.453 -1.007 4.306; C -0.741 3.151 -1.662; C -0.525 3.121 -0.153; C -1.863 3.251 0.566; C 0.387 4.271 0.259; O 0.131 1.926 0.235; H -1.259 4.066 -1.957; H 0.216 3.126 -2.185; H -1.339 2.297 -1.976; H -1.720 3.282 1.647; H -2.505 2.408 0.324; H -2.363 4.175 0.266; H -0.054 5.234 -0.006; H 0.555 4.253 1.337; H 1.356 4.189 -0.237"}}, {"species": "W(OtBu)4", "name": "tetrakis(tert-butoxo)tungsten", "formula": "C16H36O4W", "spin": "singlet", "spins_tried": ["singlet", "triplet"], "starts_relaxed": {"by the learned potential": 106, "by DFT, until clearly higher": 5}, "in_PBE0-D3(BJ)": {"bonds_to_the_centre": [{"ligand": "OtBu", "count": 4, "distances_Å": {"W–O": 1.849}, "bond_order": 1.0, "relaxed_force_constant_N_per_m": 414, "ligand's_intrinsic_charge_e": -0.3}], "angles_degrees": {"O–W–O": [92, 93, 156]}, "centre's_charge_e": {"intrinsic": 1.21, "Bader": 2.23}, "dipole_moment_D": 0.46, "highest_filled_level_eV": -4.64, "orbital_gap_eV": 4.4, "zero_point_energy_kJ_per_mol": 1320.6, "entropy_at_298_K_J_per_mol_K": 793, "strongest_harmonic_infrared_bands_[cm⁻¹,km/mol]": [[1031, 1070], [1053, 210], [1215, 798], [3134, 210], [3138, 305]], "atoms_Å": "W 0.000 0.000 0.000; C -3.127 0.701 1.937; C -1.716 0.817 2.492; C -1.617 0.171 3.865; C -1.270 2.270 2.543; O -0.839 0.102 1.644; H -3.836 1.227 2.579; H -3.424 -0.347 1.875; H -3.176 1.129 0.935; H -0.593 0.234 4.237; H -2.279 0.672 4.575; H -1.899 -0.881 3.808; H -0.244 2.336 2.907; H -1.917 2.846 3.207; H -1.308 2.709 1.545; C 1.674 1.230 -3.646; C 1.029 1.771 -2.380; C -0.258 2.514 -2.701; C 1.994 2.663 -1.614; O 0.713 0.654 -1.576; H 1.946 2.046 -4.319; H 0.985 0.564 -4.166; H 2.576 0.668 -3.400; H -0.729 2.858 -1.779; H -0.958 1.854 -3.216; H -0.058 3.378 -3.338; H 1.531 3.003 -0.686; H 2.269 3.535 -2.210; H 2.901 2.112 -1.361; C -3.628 -1.091 -1.807; C -2.218 -1.594 -1.545; C -2.238 -2.835 -0.666; C -1.486 -1.864 -2.851; O -1.540 -0.565 -0.854; H -3.598 -0.176 -2.401; H -4.209 -1.839 -2.349; H -4.134 -0.874 -0.865; H -1.218 -3.156 -0.451; H -2.766 -3.650 -1.164; H -2.736 -2.621 0.280; H -0.462 -2.181 -2.648; H -1.991 -2.646 -3.421; H -1.448 -0.958 -3.457; C 3.336 -1.366 -0.466; C 2.814 -1.010 0.917; C 2.423 -2.260 1.689; C 3.837 -0.191 1.688; O 1.665 -0.196 0.781; H 3.583 -0.463 -1.024; H 4.231 -1.986 -0.389; H 2.576 -1.914 -1.025; H 2.018 -1.990 2.665; H 3.287 -2.911 1.835; H 1.656 -2.811 1.141; H 4.078 0.722 1.142; H 3.438 0.086 2.665; H 4.755 -0.763 1.835"}}, {"species": "OtBu", "name": "tert-butoxyl radical", "formula": "C4H9O", "smiles": "CC(C)(C)[O]", "spin": "doublet", "⟨S²⟩_in_ωB97M-V": 0.754}], "run_times": ["search over shapes, conformers and spins, with the learned potential OrbMol-v2, 3 runs (14 to 71 atoms): 17 to 2,043 s each on 4 vCPUs (AMD EPYC, Intel Xeon).", "PBE0-D3(BJ) relaxations and vibrations, in the DFT code (71 atoms): 164 s on one H200.", "single points in four functionals, with PBE0's charges and bond orders, in the DFT code (71 atoms): 87 s on one H200.", "PBE0-D3(BJ) relaxations and vibrations, in the DFT code (57 atoms): 3,485 s on 32 vCPUs (AMD EPYC).", "single points in four functionals, with PBE0's charges and bond orders, in the DFT code (57 atoms): 1,360 s on 32 vCPUs (AMD EPYC).", "PBE0-D3(BJ) relaxations and vibrations, in the DFT code (14 atoms): 50 s on 4 vCPUs (AMD EPYC).", "single points in four functionals, with PBE0's charges and bond orders, in the DFT code (14 atoms): 85 s on 4 vCPUs (AMD EPYC).", "PBE0 single points without and with spin–orbit coupling, in the DFT code (71 atoms): 527 s on 32 vCPUs (Intel Xeon).", "PBE0 single points without and with spin–orbit coupling, in the DFT code (57 atoms): 338 s on 16 vCPUs (Intel Xeon).", "PBE0 single points without and with spin–orbit coupling, in the DFT code (14 atoms): 50 s on 4 vCPUs (AMD EPYC).", "PBE0-D3(BJ) single points of the two unrelaxed fragments, in the DFT code (57 atoms): 151 s on 32 vCPUs (AMD EPYC)."]}